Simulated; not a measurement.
{"formula": "VCoNi", "space_group": "Cmcm", "property": "magnetic ordering temperature, exchange couplings and magnons", "method": {"name": "r²SCAN linear response, with a classical Monte Carlo", "program": "The DFT code and UppASD 6.0.2"}, "notes": ["The spins are turned slightly, with all the electrons free to relax, and the energy is mapped on E = −Σ J e·e over pairs of unit vectors, so a positive J favours parallel spins.", "The Curie–Weiss temperature is much rougher than an ordering temperature, and can have the wrong sign where couplings compete.", "A coupling's neighbours are the number of such pairs that an atom of its first site has, on average.", "The remaining notes are on the crystal's structure and ground state.", "r²SCAN puts the magnetic metals Cr, Fe and Co too low in energy beside many of their compounds, so one that has been made can seem unstable, most of all where that element is among its competing phases.", "r²SCAN can give a metal moments that are too large, or that the real one lacks, and can choose the wrong order."], "caution": "Some of these results are doubtful; see the notes after them.", "values": {"neel_temperature_K": 210, "mean_field_temperature_K": 291, "curie_weiss_temperature_K": -145, "model_keeps_the_order": true, "magnon_bandwidth_meV": 189, "fastest_magnon_speed_km_per_s": 44, "slowest_magnon_speed_km_per_s": 15, "mean_spins_with_what_they_induce_μB": {"Co": 1.15}, "chief_couplings": [{"pair": "Co–Co", "distance_Å": 2.58, "neighbours": 2, "spins": "opposed", "J_meV": -15.1}, {"pair": "Co–Co", "distance_Å": 3.07, "neighbours": 2, "spins": "parallel", "J_meV": 9.3}, {"pair": "Co–Co", "distance_Å": 3.84, "neighbours": 2, "spins": "parallel", "J_meV": -3.7}, {"pair": "Co–Co", "distance_Å": 4.01, "neighbours": 4, "spins": "opposed", "J_meV": -4.5}, {"pair": "Co–Co", "distance_Å": 4.92, "neighbours": 4, "spins": "parallel", "J_meV": 2.0}, {"pair": "Co–Co", "distance_Å": 6.42, "neighbours": 4, "spins": "opposed", "J_meV": -2.4}]}, "structure": {"cell": {"a": 3.065, "b": 11.542, "c": 3.843}, "sites": [["V", "4c", 0, 0.0952, 0.25], ["Co", "4c", 0, 0.4252, 0.25], ["Ni", "4c", 0, 0.7551, 0.25]], "relaxed_in": "r²SCAN", "starting_structure": "a calculated one from the Alexandria database"}, "ground_state": {"method": "r²SCAN", "program": "dft", "energy_above_hull_meV_per_atom": 42, "magnetic_order": "antiferromagnetic"}, "notes_on_the_results": {"notes": ["In this calculation it is a metal. The moment on V (0.17 μB) counts as induced, and not as a spin. Induced moments are by Hirshfeld's partitioning.", "All of one atom's couplings add up to: Co +75.3 meV. In such a sum each counts as positive where it favours this order. The model fades them out between 12 and 24 Å, and each sum is of the faded ones, though the chief couplings are given whole. In the model, parallel spins lie 56 meV per spin above this order, with the structure held.", "In the model this order is stable against every small turn, so no spiral, canting or other order lies lower.", "Moments this small change their size as they turn, which the model leaves out, so the temperatures may be wrong by a factor of two or more.", "The magnons are from linear spin-wave theory without anisotropy. The higher magnons would be broadened by the electrons' spin flips. The model holds these small moments at a fixed size, so its magnons may be far off.", "The response is on a k-mesh of 1,911 points, with a smearing of 0.1 eV.", "A metal's distant couplings converge slowly. In our test on 142 metals of up to 16 atoms, by the force theorem, a k-mesh 1.5 times as fine, with the couplings faded out by 36 Å, changed the mean-field temperature by a median 1%. It changed those stiffnesses and magnon speeds that we would give as values by a median 3%, and one in ten by over 14%, and it reversed the order's stability against small turns in 9 of the metals.", "The remaining notes are on the crystal's structure and ground state.", "The crystal's relaxation moved far from the starting structure.", "Against the structure on which the magnetic orders were first compared, the lowest one's relaxation strains the crystal by up to 3.7% and shifts atoms by up to 0.12 Å."]}, "run_times": {"this_property": ["r²SCAN single point (6 atoms, 216 k-points, spin-polarised, light settings): 18 s on 4 vCPUs (Intel Xeon).", "r²SCAN single point with exchange couplings (6 atoms, 1,911 k-points, spin-polarised): 39 min on 8 vCPUs (Intel Xeon).", "UppASD, classical Heisenberg Monte Carlo temperature scan with the model's ground state and spin waves (2 spins and 1,698 couplings per cell, supercells of some thousands of spins): 4.7 min on 4 vCPUs (AMD EPYC).", "Together these used 5.5 vCPU-hours."]}}